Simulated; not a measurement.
{"formula": "Sr2AgMoO6", "space_group": "P2_1/c", "property": "magnetic ground state among collinear orders", "method": {"name": "r²SCAN", "program": "dft", "known_error": "On insulators without a U in our tests, it told rightly whether a magnet has a net moment or is an antiferromagnet in 124 of 135, missed measured ordered moments by 0.4 μB on average, and gave an order to 9 of 22 that really have none. Its competing phases and elements may have used any of our builds. Put on one zero, their energies agreed within 0.13 meV per atom in nine of ten, but about one magnetic run in fifty ended in another state."}, "notes": ["The moments are spins alone, and a site's is that within a sphere whose radius is about 0.4 of its atom's shortest bond.", "A label such as O1 counts that element's sites, in the structure's order."], "caution": "Some of these results are doubtful; see the notes after them.", "values": {"magnetic_order": "antiferromagnetic", "kind_of_order_is_decided_in_this_method": true, "net_moment_μB_per_formula_unit": 0.0, "site_moments_μB": {"Ag": [0.36, -0.36], "O1": [0.04, -0.04], "O2": [0.04, -0.04], "O3": [0.09, -0.09]}, "list_of_orders": [{"order": "spins opposed in half of the Ag–Ag pairs at 5.71 Å, half at 5.72 Å and all at 5.78 Å", "energy_meV_per_magnetic_atom": -15.0}, {"order": "spins opposed in half of the Ag–Ag pairs at 5.71 Å, half at 5.72 Å and none at 5.78 Å", "energy_meV_per_magnetic_atom": -13.7}, {"order": "the ground state's order (spins opposed in all of the Ag–Ag pairs at 5.71 Å, none at 5.72 Å and all at 5.78 Å)", "energy_meV_per_magnetic_atom": -13.2}, {"order": "spins opposed in none of the Ag–Ag pairs at 5.71 Å, all at 5.72 Å and all at 5.78 Å", "energy_meV_per_magnetic_atom": -11.3}, {"order": "parallel spins", "energy_meV_per_magnetic_atom": 0}]}, "structure": {"cell": {"a": 5.785, "b": 5.99, "c": 9.704, "beta": 126.38}, "sites": [["Ag", "2a", 0, 0, 0], ["Sr", "4e", 0.2399, 0.0531, 0.749], ["Mo", "2d", 0.5, 0, 0.5], ["O", "4e", 0.1905, 0.1763, 0.4604], ["O", "4e", 0.2792, 0.7359, 0.4515], ["O", "4e", 0.3463, 0.0309, 0.2606]], "relaxed_in": "r²SCAN", "starting_structure": "a calculated one from the Alexandria database"}, "ground_state": {"method": "r²SCAN", "program": "dft", "energy_above_hull_meV_per_atom": 90}, "notes_on_the_results": {"notes": ["By their coarse meshes of k-points, the list's energies can be several meV off.", "In a separate calculation of its elastic constants at 0 K, a strain lowered the structure's energy, so it came out mechanically unstable. These values are for it undistorted.", "Spins are opposed in half of the Ag–Ag pairs at 5.71 Å and in all at 5.78 Å. The spins form alternating (1 0 −2) layers, 4.6 Å apart.", "This is the lowest state found from 11 collinear starts. The list's distances and energies, per Ag, are from rougher runs with fewer k-points, on the structure relaxed from parallel spins. With the two compared states relaxed and with the full k-points, this state lies 19.5 meV per Ag below parallel spins. The order that is lowest in the list has no final run to set against this one, so the pattern of the opposed spins is in doubt. The list leaves out further states, from +5.4 up.", "Without a U, the gap in r²SCAN of a compound with moments on an open d shell can be several times too narrow."]}}